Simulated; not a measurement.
{"series": "Knocking atoms off amorphous SiO₂ with 4.1 Si–CH₃ per nm², along the normal", "what_changes": "the kicked atoms", "about": "These values are gathered from the members' own records, and the series may have further members that aren't given here. A pair of members is compared in the methods that have both. The methods disagree on it if two put it in opposite orders, each by more than any stated margin, and it's otherwise too close to tell if one is within that margin. Signs are counted likewise. A percentage is null where the mean size is within the margin. Agreement between methods doesn't show that they're right.", "quantities": [{"quantity": "the least kick that takes it off, in eV", "methods_and_checks": ["Molecular dynamics in r²SCAN in VASP, on few k-points, with each threshold found to within 3%. Where surfaces are compared, each has one site, chosen for its few bonds to the host, and beside a foreign atom if any is. It needn't be the easiest site. A group's atoms all get the same velocity, and the threshold for a recoil of just one of them could be quite different. A sample was searched again in other functionals. Three thresholds in r²SCAN were checked against electron-beam damage. A threshold's largest part is the energy to free an atom, which was checked by 24 elements' cohesive energies, without zero-point or spin–orbit terms. In r²SCAN those are a mean of 0.36 eV (6%) off, and the differences between elements 0.51 eV (25%), of which 94% have the right sign. The three thresholds meet the marks that were set beforehand, and those differences miss theirs, of 20%. Neither check has a surface of this sort, so it's unchecked."], "members": [{"member": "CH₃ from atom 93, with 1 bond to Si", "r²SCAN": 4.83}, {"member": "H from atom 96, with 1 bond to C", "r²SCAN": 4.95}, {"member": "O from atom 79, with 2 bonds to Si", "r²SCAN": 10.2}, {"member": "Si from atom 40, with 4 bonds to O", "note": "It probably has to squeeze past another atom.", "r²SCAN": 27.5}, {"member": "Si(CH₃) from atom 78, with 3 bonds to O", "note": "SiO leaves. A weaker kick tears the group apart, so this doesn't show how strongly its leading atom is held. Its own record lists doubts.", "r²SCAN": 29.8}, {"member": "Si(CH₃)₂ from atom 71, with 2 bonds to O", "note": "SiO(CH₃)₂ leaves.", "r²SCAN": 15.4}]}, {"quantity": "the frozen removal energy, in eV", "methods_and_checks": ["In VASP, on few k-points. The energy to take the kicked atoms far away with every atom frozen, theirs and the slab's, as single points on the r²SCAN structure. The slab and the free atoms are each neutral, and each the lowest that a few starting spins led to. The other methods start from r²SCAN's electronic states, and only rVV10 has long-range dispersion. Nothing relaxes, so it's more than a desorption energy. It can't be measured."], "members": [{"member": "CH₃ from atom 93, with 1 bond to Si", "r²SCAN": 4.43, "r²SCAN+rVV10": 4.53, "PBEsol": 4.75, "RPBE": 4.11, "HSE06": 4.51}, {"member": "H from atom 96, with 1 bond to C", "r²SCAN": 4.81, "r²SCAN+rVV10": 4.82, "PBEsol": 5.08, "RPBE": 4.76, "HSE06": 4.89}, {"member": "O from atom 79, with 2 bonds to Si", "r²SCAN": 9.09, "r²SCAN+rVV10": 9.15, "PBEsol": 9.31, "RPBE": 8.4, "HSE06": 8.85}, {"member": "Si from atom 40, with 4 bonds to O", "r²SCAN": 21.27, "r²SCAN+rVV10": 21.41, "PBEsol": 21.42, "RPBE": 19.62, "HSE06": 21.21}, {"member": "Si(CH₃) from atom 78, with 3 bonds to O", "note": "Its own record lists doubts.", "r²SCAN": 15.37, "r²SCAN+rVV10": 15.59, "PBEsol": 15.58, "RPBE": 13.93, "HSE06": 15.26}, {"member": "Si(CH₃)₂ from atom 71, with 2 bonds to O", "r²SCAN": 11.09, "r²SCAN+rVV10": 11.48, "PBEsol": 11.23, "RPBE": 9.42, "HSE06": 10.67}], "agreement": {"margin": 0.1, "all methods": {"on_each_member's_sign": {"agree": 6, "disagree": 0}, "on_each_pair's_order": {"agree": 15, "disagree": 0}}, "r²SCAN+rVV10 against r²SCAN": {"on_each_member's_sign": {"agree": 6, "disagree": 0}, "on_each_pair's_order": {"agree": 15, "disagree": 0}, "mean_difference": 0.153, "mean_absolute_difference_as_percent_of_the_mean_size": 1.4, "mean_absolute_difference_in_changes_between_members_as_percent_of_their_mean_size": 2.1}, "PBEsol against r²SCAN": {"on_each_member's_sign": {"agree": 6, "disagree": 0}, "on_each_pair's_order": {"agree": 15, "disagree": 0}, "mean_difference": 0.218, "mean_absolute_difference_as_percent_of_the_mean_size": 2.0, "mean_absolute_difference_in_changes_between_members_as_percent_of_their_mean_size": 1.1}, "RPBE against r²SCAN": {"on_each_member's_sign": {"agree": 6, "disagree": 0}, "on_each_pair's_order": {"agree": 15, "disagree": 0}, "mean_difference": -0.97, "mean_absolute_difference_as_percent_of_the_mean_size": 8.8, "mean_absolute_difference_in_changes_between_members_as_percent_of_their_mean_size": 10.9}, "HSE06 against r²SCAN": {"on_each_member's_sign": {"agree": 6, "disagree": 0}, "on_each_pair's_order": {"agree": 15, "disagree": 0}, "mean_difference": -0.112, "mean_absolute_difference_as_percent_of_the_mean_size": 1.5, "mean_absolute_difference_in_changes_between_members_as_percent_of_their_mean_size": 3.0}}}]}